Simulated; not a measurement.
{"material": "amorphous SiO₂/largely crystalline HfO₂ with an oxide layer of 50% Nb and 50% Zr, at 10.9×10¹⁴ cations/cm²", "family": "thinner and thicker dipole layers between amorphous silica and largely crystalline hafnia", "design": {"dopant": "Zr", "codopant": "Nb", "share": 50, "cations": 12}, "added_cations_1e14_per_cm2": {"Nb": 5.44, "Zr": 5.44}, "method": "Learned potentials made this structure. NEP89 quenched the two films, and PET-MAD relaxed them, and then, with every mass set to 25 u, melted the middle of the stack at 5000 K, held it at 3200 K for 4.5 ps, cooled it to 1400 K in 9 ps and then to 100 K, and relaxed it. r²SCAN at 500 eV (PAW, Γ point, dipole correction) then relaxed it for up to 12 steps, towards 0.12 eV/Å. Atoms tagged 0 stayed where the potentials put them, and those tagged 2 moved as one body. The undoped stacks' and crystalline oxides' values were calculated beforehand in the DFT code, with the same PAW files. A threshold shift is the vacuum step of a blank, which is the same stack with a layer of HfO₂, less this stack's. The blank's layer has as many cations as this one. What HSE06 adds to the blank is taken from a blank with eight. No cell was tested for whether bonds still join the silica to the hafnia.", "check_against_measurements": "At this dose the method failed its check. With La, Al and Y, mean shifts from the blank were 0.37 V off, where predicting no shift gives 0.29, though the three came out in the measured order. From the stack with no layer, which wasn't the check's zero, they were 0.20 V off. The measured values were interpolated or scaled from other doses, and the other elements and quantities are unchecked at this one. No measured shift was compared for Nb. No measured shift was compared for Zr.", "limits": "There is no silicon channel, gate metal or fixed charge, and the layer was put at the interface by hand. The potentials have no explicit long-range electrostatics. PET-MAD's energies favour large dipoles more than r²SCAN's do, so it probably exaggerates differences between layers. The slab's free faces can set its gap. The melt's height is fixed by an assumed volume for each oxide, which the added thickness mostly repeats.", "note": "This is one small glass. Its step scatters from glass to glass by 0.6 to 1.2 V, depending on the layer, so only the mean of many is a prediction. A state's shares are as the DFT code divides it among the atoms, and another division would give other shares.", "zero_of_the_shifts": "The blank only adds HfO₂ to HfO₂, which should shift nothing, yet its vacuum step lies 0.41 ± 0.05 V from that of the stack with no layer, for an unknown cause. So the zero of these shifts is unsure by about that much, and those from the blank were mostly more negative than the measured ones. This layer's mean shift is negative from the blank and positive from the stack with no layer, so the calculation doesn't show which way it moves a threshold.", "threshold_shift_of_all_cells_V": {"mean": -0.252, "standard_error": 0.07, "cells": 127, "mean_from_the_stack_with_no_layer": 0.148}, "r2SCAN": {"vacuum_step_hafnia_less_silica_eV": -1.718, "slab_gap_eV": 2.681, "highest_filled_state_shares": {"O": 0.94, "Si": 0.0, "Hf": 0.06, "Zr": 0.0, "Nb": 0.0}, "lowest_empty_state_shares": {"O": 0.31, "Si": 0.01, "Hf": 0.02, "Zr": 0.06, "Nb": 0.61}, "threshold_shift_V": -0.306, "largest_force_left_eV_per_angstrom": 0.115, "dopants": {"Nb": {"effective_coordination_number": 5.17, "oxygen_bond_angstrom": 1.955, "share_of_its_oxygens_on_Si": 0.22, "share_of_its_oxygens_on_Hf": 0.44}, "Zr": {"effective_coordination_number": 5.66, "oxygen_bond_angstrom": 2.091, "share_of_its_oxygens_on_Si": 0.46, "share_of_its_oxygens_on_Hf": 0.31}}, "Si_O_Si_bridges": 40, "oxygens_on_one_Si": 16, "O_O_bonds": 0}, "structure_from_the_learned_potentials": {"cell_angstrom": [10.5, 10.5, 31.0], "elements": "O Si Si Si O O O Si O O O O O O O Si O O Si Si O O Si O O Si O O Si O Si O Si O Si O O O Si O O O O O Si Si O O O Si O O O O Si O O Si O O O O O Si O Si O Si Si Si O O O O O Hf O Hf O O Hf Hf Hf Hf Hf O O O Hf O O O O Hf O Hf O O O O O O O O O O O O O Hf O Hf Hf O Hf Hf O O O O Hf Hf O O O Hf O O Hf O Hf Hf Hf O O O Hf O O O O Hf O O Zr O Nb Zr O O O O O O Zr O Nb O O O O O Nb O O O O O Nb Nb O O O Zr Zr O Nb O O O Zr O O", "tags": "111010100110101011000100100011101000011111101111011010101000010100111010111121111111212121222221221212221222122122211111211122211122221122122121111111111111111111111111111111111111111", "positions_angstrom": [[1.043, 6.949, 15.468], [5.877, 8.437, 10.167], [2.141, 5.786, 15.279], [6.634, 8.382, 7.44], [4.544, 3.486, 16.703], [3.826, 2.789, 8.755], [5.889, 9.498, 11.407], [9.465, 2.589, 8.208], [0.504, 2.255, 7.744], [6.52, 1.705, 15.786], [1.855, 10.236, 11.873], [0.215, 10.23, 7.701], [6.421, 6.9, 10.541], [9.564, 5.928, 6.02], [4.283, 8.23, 9.867], [0.152, 10.073, 6.066], [7.618, 0.691, 10.696], [2.242, 3.788, 10.621], [8.408, 1.641, 5.771], [4.251, 2.934, 7.215], [5.741, 6.997, 7.442], [3.614, 0.321, 13.559], [5.97, 5.375, 7.363], [7.142, 5.053, 6.299], [2.164, 6.812, 8.949], [5.689, 0.572, 6.033], [8.088, 7.968, 6.897], [10.138, 7.206, 8.331], [9.106, 1.25, 10.794], [10.385, 4.201, 12.893], [5.81, 5.39, 10.192], [8.391, 1.663, 7.406], [2.89, 2.452, 10.024], [6.766, 9.087, 8.882], [2.854, 0.858, 6.079], [1.548, 0.157, 5.407], [4.211, 0.313, 5.363], [1.66, 1.389, 9.775], [0.658, 7.026, 9.531], [5.35, 3.524, 14.064], [4.287, 5.621, 9.749], [10.153, 9.105, 12.664], [9.394, 1.762, 12.301], [4.683, 4.481, 6.916], [0.499, 9.556, 11.371], [3.351, 6.898, 10.056], [4.436, 0.561, 16.271], [9.304, 2.478, 9.796], [3.076, 2.492, 6.154], [6.167, 3.298, 12.644], [7.71, 3.706, 12.929], [6.43, 4.784, 8.799], [0.816, 8.396, 10.356], [9.149, 4.119, 7.811], [5.747, 3.182, 15.604], [2.651, 0.53, 7.689], [0.184, 5.877, 10.548], [9.586, 7.378, 6.797], [9.504, 0.503, 5.372], [8.792, 3.213, 5.372], [6.974, 1.133, 5.182], [3.631, 1.676, 11.252], [6.045, 9.573, 6.527], [2.692, 1.005, 12.392], [5.433, 1.809, 7.07], [8.686, 4.574, 6.317], [10.097, 0.049, 10.463], [6.699, 0.288, 11.963], [9.197, 3.164, 13.099], [1.196, 0.878, 8.323], [5.787, 4.31, 11.427], [10.424, 8.464, 5.9], [8.474, 2.704, 22.033], [4.419, 6.758, 18.138], [1.123, 2.499, 22.13], [8.434, 6.793, 20.236], [10.157, 1.282, 24.002], [5.047, 6.516, 20.198], [5.364, 5.36, 21.68], [6.633, 7.885, 20.187], [5.12, 1.481, 20.503], [10.146, 4.063, 21.686], [10.255, 9.233, 21.734], [6.504, 9.194, 21.692], [6.657, 5.061, 25.391], [8.59, 7.143, 18.02], [4.908, 9.013, 25.755], [5.158, 2.574, 22.139], [4.908, 7.645, 24.285], [9.63, 0.468, 21.111], [3.152, 3.81, 23.805], [6.656, 6.529, 23.996], [10.16, 3.81, 23.808], [10.156, 5.059, 25.394], [3.154, 1.281, 24.0], [8.417, 1.675, 19.926], [4.904, 3.764, 25.756], [1.409, 9.01, 25.757], [3.148, 7.454, 20.315], [10.156, 6.529, 24.001], [4.944, 7.87, 22.149], [1.409, 3.763, 25.768], [1.406, 0.952, 25.818], [8.406, 0.956, 25.816], [4.646, 10.248, 21.432], [8.403, 6.208, 25.814], [6.664, 3.808, 23.808], [4.908, 0.954, 25.81], [9.654, 5.31, 16.716], [4.907, 2.395, 24.284], [6.664, 9.058, 23.802], [1.216, 1.441, 20.5], [1.406, 7.644, 24.282], [1.405, 6.206, 25.815], [8.407, 7.646, 24.283], [1.251, 6.594, 20.328], [6.732, 2.819, 20.072], [10.195, 7.938, 20.184], [10.014, 5.411, 19.658], [1.359, 7.846, 22.176], [10.157, 10.306, 25.388], [3.163, 8.899, 21.737], [6.407, 9.181, 15.923], [2.213, 3.35, 18.297], [3.158, 6.53, 24.0], [6.659, 10.31, 25.387], [10.159, 9.059, 23.801], [3.115, 1.504, 19.805], [6.722, 3.986, 21.731], [8.397, 8.209, 22.025], [1.406, 2.397, 24.291], [8.409, 2.399, 24.289], [3.156, 10.306, 25.387], [8.412, 3.764, 25.766], [1.619, 10.154, 21.288], [8.624, 3.429, 18.119], [3.156, 5.059, 25.392], [6.66, 1.281, 23.997], [6.012, 1.711, 12.358], [4.908, 6.206, 25.818], [8.41, 9.013, 25.758], [3.403, 1.795, 17.664], [3.156, 9.058, 23.8], [1.72, 5.86, 18.418], [7.621, 5.357, 17.514], [3.666, 8.659, 15.519], [5.052, 7.803, 16.609], [0.255, 4.094, 18.108], [8.925, 7.943, 15.172], [0.132, 2.332, 16.778], [9.184, 0.306, 15.934], [6.92, 5.551, 19.358], [0.139, 8.763, 17.424], [6.37, 6.513, 16.361], [9.125, 9.699, 14.199], [1.26, 5.206, 21.624], [0.31, 0.135, 17.12], [9.483, 2.712, 14.643], [1.022, 10.169, 15.082], [3.586, 6.108, 15.962], [6.97, 0.348, 20.657], [0.011, 0.681, 18.836], [9.93, 7.266, 16.533], [1.745, 2.125, 13.083], [5.233, 9.144, 18.055], [4.221, 4.693, 19.343], [7.125, 3.983, 16.014], [2.141, 4.968, 13.887], [6.14, 0.082, 17.154], [2.907, 10.372, 15.229], [1.638, 4.524, 16.234], [2.538, 1.931, 15.631], [10.295, 2.905, 19.947], [1.468, 5.075, 11.82], [8.476, 2.285, 16.455], [2.727, 6.639, 11.534], [3.364, 5.029, 17.787], [8.413, 5.339, 21.684], [2.199, 0.14, 17.372], [5.213, 1.363, 18.439], [1.154, 3.037, 14.77], [7.53, 10.284, 13.27], [7.771, 0.86, 18.014]]}, "structure_after_r2SCAN": {"cell_angstrom": [10.5, 10.5, 31.0], "elements": "O Si Si Si O O O Si O O O O O O O Si O O Si Si O O Si O O Si O O Si O Si O Si O Si O O O Si O O O O O Si Si O O O Si O O O O Si O O Si O O O O O Si O Si O Si Si Si O O O O O Hf O Hf O O Hf Hf Hf Hf Hf O O O Hf O O O O Hf O Hf O O O O O O O O O O O O O Hf O Hf Hf O Hf Hf O O O O Hf Hf O O O Hf O O Hf O Hf Hf Hf O O O Hf O O O O Hf O O Zr O Nb Zr O O O O O O Zr O Nb O O O O O Nb O O O O O Nb Nb O O O Zr Zr O Nb O O O Zr O O", "tags": "111010100110101011000100100011101000011111101111011010101000010100111010111121111111212121222221221212221222122122211111211122211122221122122121111111111111111111111111111111111111111", "positions_angstrom": [[1.266, 7.028, 15.572], [5.938, 8.447, 10.195], [2.346, 5.849, 15.338], [6.634, 8.382, 7.44], [4.766, 3.547, 16.775], [3.826, 2.789, 8.755], [6.006, 9.499, 11.447], [9.465, 2.589, 8.208], [0.504, 2.255, 7.744], [6.732, 1.778, 15.863], [1.961, 10.282, 11.884], [0.215, 10.23, 7.701], [6.484, 6.906, 10.551], [9.564, 5.928, 6.02], [4.344, 8.252, 9.908], [0.152, 10.073, 6.066], [7.703, 0.743, 10.767], [2.251, 3.818, 10.636], [8.408, 1.641, 5.771], [4.251, 2.934, 7.215], [5.741, 6.997, 7.442], [3.733, 0.367, 13.588], [5.97, 5.375, 7.363], [7.142, 5.053, 6.299], [2.219, 6.85, 8.974], [5.689, 0.572, 6.033], [8.088, 7.968, 6.897], [10.138, 7.206, 8.331], [9.193, 1.295, 10.84], [10.488, 4.278, 12.942], [5.869, 5.396, 10.218], [8.391, 1.663, 7.406], [2.895, 2.477, 10.03], [6.766, 9.087, 8.882], [2.854, 0.858, 6.079], [1.548, 0.157, 5.407], [4.211, 0.313, 5.363], [1.688, 1.401, 9.77], [0.696, 7.075, 9.52], [5.528, 3.572, 14.137], [4.327, 5.631, 9.85], [10.307, 9.145, 12.727], [9.538, 1.809, 12.34], [4.683, 4.481, 6.916], [0.6, 9.595, 11.392], [3.4, 6.933, 10.093], [4.653, 0.628, 16.349], [9.341, 2.498, 9.804], [3.076, 2.492, 6.154], [6.297, 3.31, 12.694], [7.844, 3.7, 12.983], [6.43, 4.784, 8.799], [0.868, 8.453, 10.338], [9.149, 4.119, 7.811], [5.964, 3.255, 15.675], [2.651, 0.53, 7.689], [0.246, 5.943, 10.574], [9.586, 7.378, 6.797], [9.504, 0.503, 5.372], [8.792, 3.213, 5.372], [6.974, 1.133, 5.182], [3.677, 1.743, 11.268], [6.045, 9.573, 6.527], [2.787, 1.048, 12.432], [5.433, 1.809, 7.07], [8.686, 4.574, 6.317], [10.166, 0.083, 10.512], [6.803, 0.293, 12.026], [9.345, 3.199, 13.159], [1.196, 0.878, 8.323], [5.917, 4.314, 11.463], [10.424, 8.464, 5.9], [8.735, 2.754, 22.145], [4.633, 6.834, 18.216], [1.384, 2.554, 22.232], [8.697, 6.856, 20.342], [10.433, 1.343, 24.119], [5.31, 6.564, 20.278], [5.623, 5.412, 21.759], [6.887, 7.947, 20.295], [5.366, 1.539, 20.598], [10.405, 4.114, 21.795], [10.531, 9.292, 21.848], [6.764, 9.245, 21.801], [6.933, 5.122, 25.507], [8.845, 7.213, 18.131], [5.184, 9.074, 25.872], [5.438, 2.609, 22.25], [5.184, 7.706, 24.401], [9.908, 0.521, 21.2], [3.428, 3.872, 23.921], [6.932, 6.59, 24.113], [10.436, 3.871, 23.924], [10.432, 5.12, 25.51], [3.43, 1.342, 24.116], [8.659, 1.717, 20.033], [5.18, 3.825, 25.872], [1.685, 9.071, 25.873], [3.41, 7.502, 20.431], [10.432, 6.59, 24.117], [5.214, 7.935, 22.268], [1.684, 3.824, 25.884], [1.682, 1.013, 25.934], [8.682, 1.017, 25.933], [4.908, 10.297, 21.51], [8.679, 6.269, 25.931], [6.94, 3.869, 23.924], [5.184, 1.015, 25.926], [9.893, 5.408, 16.808], [5.183, 2.456, 24.4], [6.94, 9.119, 23.918], [1.462, 1.498, 20.604], [1.682, 7.705, 24.399], [1.681, 6.267, 25.931], [8.683, 7.708, 24.399], [1.509, 6.653, 20.447], [6.99, 2.879, 20.175], [10.463, 8.002, 20.301], [10.274, 5.478, 19.77], [1.628, 7.907, 22.287], [10.432, 10.368, 25.504], [3.43, 8.953, 21.851], [6.629, 9.262, 16.006], [2.44, 3.415, 18.371], [3.434, 6.591, 24.117], [6.935, 10.371, 25.503], [10.435, 9.12, 23.917], [3.362, 1.564, 19.896], [6.98, 4.035, 21.843], [8.663, 8.269, 22.135], [1.682, 2.458, 24.408], [8.684, 2.46, 24.406], [3.432, 10.367, 25.503], [8.688, 3.825, 25.883], [1.889, 10.219, 21.406], [8.858, 3.537, 18.192], [3.431, 5.12, 25.508], [6.936, 1.342, 24.114], [6.104, 1.716, 12.444], [5.184, 6.267, 25.934], [8.686, 9.074, 25.874], [3.633, 1.858, 17.752], [3.432, 9.119, 23.916], [1.965, 5.916, 18.527], [7.856, 5.436, 17.604], [3.889, 8.743, 15.587], [5.271, 7.885, 16.689], [0.487, 4.18, 18.203], [9.138, 8.029, 15.245], [0.337, 2.412, 16.857], [9.382, 0.386, 16.006], [7.173, 5.623, 19.451], [0.36, 8.844, 17.508], [6.596, 6.602, 16.47], [9.296, 9.781, 14.258], [1.498, 5.277, 21.75], [0.515, 0.214, 17.189], [9.668, 2.763, 14.702], [1.222, 10.25, 15.163], [3.799, 6.165, 16.022], [7.223, 0.397, 20.745], [0.271, 0.75, 18.914], [10.147, 7.359, 16.603], [1.848, 2.152, 13.163], [5.438, 9.227, 18.124], [4.494, 4.746, 19.387], [7.34, 4.058, 16.092], [2.269, 5.04, 13.94], [6.368, 0.16, 17.233], [3.113, 10.448, 15.303], [1.862, 4.598, 16.31], [2.757, 2.011, 15.684], [10.542, 2.971, 20.043], [1.526, 5.14, 11.841], [8.688, 2.375, 16.543], [2.763, 6.718, 11.572], [3.596, 5.11, 17.853], [8.669, 5.395, 21.787], [2.414, 0.222, 17.422], [5.457, 1.429, 18.525], [1.351, 3.104, 14.853], [7.666, 10.292, 13.317], [8.012, 0.951, 18.092]]}, "run_times": ["melt and quench of 2 cells with the learned potential PET-MAD, 64 runs (183 atoms): 2,606 to 5,944 s each on 4 vCPUs (AMD EPYC, Intel Xeon).", "r²SCAN relaxation, 127 runs (183 atoms): 111 to 763 s each on 16 vCPUs (AMD EPYC, Intel Xeon).", "HSE06 single point, 4 runs (183 atoms): 611 to 882 s each on 16 vCPUs (AMD EPYC, Intel Xeon)."]}